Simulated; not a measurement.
{"material": "amorphous Sb₄₁Se₅₉", "nominal_atomic_percent": {"Sb": 41.0, "Se": 59.0}, "how_its_cells_were_made": "A learned potential (a NEP) cooled 6 melts of about 100 atoms (starting temperature 1200 K) at 0.7 to 2.1 K/ps, under 0.3 GPa, and another, PET-MAD, annealed them. VASP, in r²SCAN+rVV10 without spin, then relaxed each glass's atoms and volume at 0 K. The melts were cooled under a load, which was chosen to bring six trial glasses near their measured densities. So fast a quench leaves more disorder than a real glass has, and the composition may really crystallise or unmix.", "remarks": ["Some of these results are doubtful; see the notes after them."], "cell": "Number 4 of 5. One cell's values scatter about the glass's.", "atoms_in_the_cell": {"Sb": 40, "Se": 58}, "structure": {"method": "A learned potential's quench, last relaxed in r²SCAN+rVV10 by our DFT code.", "cubic_cell_side_angstrom": 14.38, "positions_angstrom": {"Sb": [[3.84, 10.99, 9.67], [11.2, 11.53, 5.59], [11.53, 5.13, 4.85], [9.41, 11.95, 1.92], [12.36, 1.64, 7.08], [6.51, 3.98, 1.3], [7.64, 2.84, 11.76], [1.75, 0.52, 7.08], [8.77, 0.37, 5.73], [1.12, 7.76, 1.29], [6.43, 9.84, 12.08], [14.36, 3.59, 2.09], [13.51, 12.58, 10.54], [0.25, 6.89, 11.26], [4.35, 2.25, 9.63], [5.15, 12.76, 6.65], [11.44, 7.59, 9.45], [2.56, 11.41, 3.99], [14.0, 11.52, 0.6], [3.76, 10.11, 0.5], [10.16, 13.79, 9.41], [6.17, 4.57, 5.84], [10.4, 13.54, 13.3], [4.65, 8.36, 5.74], [5.79, 1.42, 4.27], [8.73, 7.5, 5.31], [14.31, 9.72, 7.84], [11.87, 8.84, 2.57], [0.36, 3.94, 8.98], [14.0, 13.63, 4.33], [3.49, 2.8, 13.47], [7.31, 13.81, 10.17], [1.59, 5.49, 5.49], [6.77, 7.11, 8.76], [7.46, 8.22, 1.29], [4.05, 5.76, 2.11], [14.06, 0.9, 13.3], [6.35, 0.02, 0.14], [10.62, 3.74, 1.34], [8.08, 6.61, 11.95]], "Se": [[1.79, 5.34, 0.47], [4.58, 11.55, 12.86], [13.31, 4.66, 10.99], [3.15, 4.08, 3.89], [11.61, 11.56, 12.01], [4.78, 0.72, 12.5], [7.37, 10.77, 0.77], [9.15, 8.48, 10.41], [11.96, 2.52, 3.16], [6.31, 3.95, 9.6], [6.14, 6.46, 4.06], [9.3, 7.18, 14.16], [13.74, 12.82, 6.76], [12.46, 8.15, 11.76], [9.26, 10.43, 4.0], [14.09, 1.4, 9.11], [6.59, 11.36, 9.48], [3.28, 10.34, 7.23], [0.94, 13.21, 12.32], [12.85, 4.08, 0.02], [9.91, 1.76, 8.32], [2.19, 7.85, 4.77], [6.02, 4.43, 13.12], [12.6, 4.21, 7.42], [2.22, 12.31, 1.49], [7.42, 9.04, 7.04], [13.06, 7.6, 0.58], [1.81, 9.06, 13.51], [12.93, 13.95, 0.91], [9.16, 12.44, 7.0], [5.52, 7.93, 13.96], [8.46, 5.4, 6.89], [4.92, 8.43, 10.4], [3.79, 13.59, 8.77], [11.77, 10.03, 8.5], [10.23, 5.98, 2.71], [9.61, 4.56, 11.52], [3.37, 13.84, 4.93], [11.13, 10.43, 0.62], [1.61, 1.43, 0.52], [11.33, 7.55, 5.98], [13.9, 5.85, 3.78], [6.56, 0.71, 7.13], [13.83, 10.53, 3.1], [0.3, 1.72, 5.06], [0.28, 7.22, 8.61], [4.91, 1.9, 1.67], [4.52, 6.28, 7.56], [7.91, 12.82, 12.52], [2.47, 3.41, 11.11], [3.18, 2.76, 7.3], [7.84, 3.01, 4.12], [0.71, 10.54, 10.19], [11.38, 13.63, 4.02], [8.27, 1.7, 0.16], [10.8, 1.0, 11.59], [7.11, 13.61, 3.87], [4.88, 10.51, 3.68]]}}, "density": {"method": "The volume that VASP's r²SCAN+rVV10 gave after the learned potential's quench.", "known_error": "It was about 4% under the measured density in 32 chalcogenide glasses and films.", "g_per_cm3": 5.28}, "thermal_conductivity": {"method": "Calculated by the harmonic theory of Allen and Feldman, in r²SCAN+rVV10 without spin, by our plane-wave PAW DFT code. That relaxed the cell's atoms again at its volume, to 0.003 eV/Å, and found its force constants by perturbation theory, at 300 eV and Γ. They were interpolated to 4×4×4 wavevectors, with the long-ranged forces of the Born charges. A mode's diffusivity sums its couplings to the others by the heat flux, and we gave that sum's delta function a Gaussian's standard deviation of 0.33 meV, which is four spacings of the lower half of the modes. The modes have Bose–Einstein statistics, and the structure is frozen at every temperature. Anharmonicity, the long free paths of sound waves, any electrons' heat and a film's interfaces are left out.", "known_error": "It usually reads low, and it failed its check on changes. For about 35 chalcogenide glasses and films at room temperature, it gave a median of about 0.75 of the measured value, and 0.6 to 1.15 for eight in ten. Most bulk selenides read about 0.7, as did Ge₂Sb₂Te₅, the best-measured film, while one laboratory's films and two Te-rich glasses mostly read high. It followed the changes among bulk Ge–Ga–Se glasses, but among like tellurides it did worse than assuming none. Other temperatures are unchecked, and many such glasses soften or crystallise below 600 K.", "at_300_k_w_per_m_k": 0.197, "along_x_y_and_z_at_300_k_w_per_m_k": [0.2, 0.18, 0.211], "by_temperature_w_per_m_k": {"100 K": 0.174, "150 K": 0.187, "200 K": 0.193, "250 K": 0.195, "300 K": 0.197, "400 K": 0.198, "500 K": 0.199, "600 K": 0.2}}, "dielectric_response": {"method": "Perturbation theory in r²SCAN+rVV10 by our DFT code, on one shifted k-point, with the ions' part from the harmonic modes at Γ. One soft mode can dominate that part in a cell.", "known_error": "These weren't checked against measurements, and defect levels in a quenched cell's gap can inflate them. In 99 chalcogenide cells the electronic constant was a median 6% above that of a method in VASP, and the static one 9%. In this cell, the program warned that the k-points may be too few for this response.", "electronic_dielectric_constant": 11.3, "static_dielectric_constant": 43.4, "mean_born_charges_e": {"Sb": 3.39, "Se": -2.34}}, "notes_on_the_results": {"remarks": ["1 of the 6 melts showed Bragg peaks at first, and ended amorphous only when cooled again, faster.", "1 of the 6 melts ended with crystallites or stacked layers, and is left out."]}, "run_times": ["r²SCAN+rVV10 relaxation, perturbation theory with a field and Allen–Feldman sums in our DFT code (98 atoms): 1,076 s on 16 vCPUs (AMD EPYC)."]}